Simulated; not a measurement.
{"formula": "Sc6IrTe2", "space_group": "P-62m", "property": "relaxed structure and formation energy", "method": {"name": "r²SCAN", "program": "dft", "known_error": "On compounds other than oxides and halides in our tests, it missed measured formation enthalpies by 0.06 eV per atom and volumes by 1.6% on average. Its competing phases and elements may have used any of our builds. Put on one zero, their energies agreed within 0.13 meV per atom in nine of ten, but about one magnetic run in fifty ended in another state."}, "notes": ["A learned potential took the relaxation's first steps, and DFT finished it. No distortion of lower symmetry was looked for, except any that an order of spins or orbitals brings, so the crystal may be unstable against one.", "The values with spin–orbit coupling rest on a further run, with no atom moved and the spins started along c. All the others leave it out.", "The hull is built from a list of measured and predicted phases of these elements, in the same method. Most of those were relaxed by a learned potential and then loosely by DFT, which in a few left the potential's cell as it was.", "In our tests the cohesive energies of 22 transition metals missed by 0.4 eV per atom on average, and a compound carries its elements' errors in proportion.", "The states at the Fermi level are averaged over about 0.1 eV.", "A label such as Sc1 counts that element's sites, in the structure's order.", "The formation energy is relative to hcp Sc (ferromagnetic in r²SCAN, unlike the real metal; the moments lower that metal by about 40 meV per Sc atom), fcc Ir and trigonal Te.", "Our list of phases has no other structure of this formula, so none was compared.", "The relaxed crystal is itself among the listed phases, one from the Materials Project."], "caution": "Some of these results are doubtful; see the notes after them.", "values": {"formation_energy_eV_per_atom": -0.912, "energy_above_hull_meV_per_atom": 8, "cohesive_energy_eV_per_atom": 4.89, "band_gap_eV": 0.0, "states_at_fermi_level_per_eV_per_atom": 0.93, "unenhanced_sommerfeld_coefficient_mJ_per_K2_per_mol_of_atoms": 2.2, "density_g_per_cm3": 5.98, "volume_Å3_per_atom": 22.13, "magnetic_order": "ferromagnetic", "kind_of_order_is_decided_in_this_method": false, "net_moment_μB_per_formula_unit": 0.82, "formation_energy_with_spin_orbit_eV_per_atom": -0.906, "band_gap_with_spin_orbit_eV": 0.0, "states_at_fermi_level_with_spin_orbit_per_eV_per_atom": 0.97, "dimensions_of_bonding": 3, "is_polar": false, "nearest_neighbours_Å": {"Sc–Ir": 2.67, "Sc–Te": 3.01}, "neighbours": {"Sc1": "1 Ir at 3.00 Å, 4 Te at 3.07 Å and 6 Sc (4 at 3.25 and 2 at 3.46 Å)", "Sc2": "2 Ir at 2.67 Å (92° apart), 2 Te at 3.01 Å and 8 Sc (2 at 3.22, 4 at 3.25 and 2 at 3.46 Å)", "Ir": "9 Sc (6 at 2.67 and 3 at 3.00 Å) [tricapped trigonal prism]", "Te": "9 Sc (3 at 3.01 and 6 at 3.07 Å)"}, "shortest_distances_of_other_pairs_Å": {"Ir–Ir": 3.83}, "lowest_mixture_of_other_formulas": [{"formula": "Sc11Ir4", "space_group": "Fm-3m", "share_of_atoms": 0.417, "formation_energy_eV_per_atom": -0.746, "structure_is_from": "the Materials Project"}, {"formula": "Sc2Te", "space_group": "Pnma", "share_of_atoms": 0.417, "formation_energy_eV_per_atom": -0.924, "structure_is_from": "the Materials Project"}, {"formula": "ScTe", "space_group": "P6_3/mmc", "share_of_atoms": 0.167, "formation_energy_eV_per_atom": -1.342, "structure_is_from": "the Materials Project"}], "energy_above_that_mixture_meV_per_atom": 8}, "structure": {"cell": {"a": 7.748, "c": 3.832}, "sites": [["Sc", "3f", 0.3873, 0, 0], ["Sc", "3g", 0.7597, 0, 0.5], ["Ir", "1a", 0, 0, 0], ["Te", "2d", "1/3", "2/3", 0.5]], "relaxed_in": "r²SCAN", "before_relaxation": {"source": "a calculated one from the Materials Cloud three-dimensional crystals database, as copied in the data set Massive Atomic Diversity", "space_group": "P-62m", "cell": {"a": 7.673, "c": 3.762}, "sites": [["Sc", "3f", 0.3894, 0, 0], ["Sc", "3g", 0.7567, 0, 0.5], ["Ir", "1a", 0, 0, 0], ["Te", "2d", "1/3", "2/3", 0.5]]}}, "notes_on_the_results": {"notes": ["Through its 4 Te, Sc1 shares edges with 8 Sc, and corners with 16 Sc (Sc–Te–Sc 65 to 141°). Through its 2 Te, Sc2 shares edges with 2 Sc, and corners with 12 Sc (Sc–Te–Sc 65 to 141°). That count leaves out Ir.", "The magnetic order is undecided, since the lowest states are too close to rank with confidence. DFT often gives a metal weak moments that the real one lacks, so this one's may not be real."]}, "run_times": {"relaxation_and_ground_state": ["r²SCAN single point, 11 runs (9 atoms): from 17 s (250 k-points, light settings) to 86 s (637 k-points, spin-polarised) on 4 vCPUs (AMD EPYC), summing to 8.6 min.", "r²SCAN relaxation (9 atoms, 250 k-points, spin-polarised, 4 steps): 24 s on 16 vCPUs (AMD EPYC).", "r²SCAN single point with band energies (9 atoms, 637 k-points, bands at 128 k-points, spin-polarised): 30 s on 16 vCPUs (AMD EPYC).", "r²SCAN single point with density of states (9 atoms, 128 k-points, 1,024-point k-mesh for the density of states, spin-polarised): 18 s on 16 vCPUs (AMD EPYC).", "r²SCAN+SOC single point with density of states (9 atoms, 128 k-points, 1,024-point k-mesh for the density of states): 2.7 min on 16 vCPUs (AMD EPYC).", "Together these used 97 vCPU-minutes."]}}